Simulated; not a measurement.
{"material": "amorphous Lu₀.₉Ga₀.₁O₁.₅ on GaN", "family": "amorphous insulators on GaN and silicon carbide", "design": {"channel": "GaN", "host": "Lu", "guest": "Ga", "share": 0.1, "nitrogen": 0}, "what": "one periodic stack of amorphous Lu₀.₉Ga₀.₁O₁.₅ and GaN(0001), with two interfaces", "formula": "Ga124Lu38H18N120O72", "method": "Quenched from the melt with the learned potential PET-MAD, and partly relaxed in r²SCAN with the channel's inner planes held. The barriers use this stack's line-up, HSE06 edges for the channel, and dielectric-dependent PBE0 edges for the vibrating glass. The channel is two mirrored halves, whose backs are capped with hydrogen and face each other across a gap.", "check_against_measurements": {"summary": "Barriers for holes were compared with 18 photoemission values from three groups, mostly of simple oxides on GaN. A change of insulator within one group's values was 0.63 eV off, against 1.03 eV for predicting no change, but among the metal oxides alone it was hardly better than predicting no change. Barriers for electrons failed the same check (1.6 eV off, no better than no change), and oxynitrides, the interface's own dipole and the other properties are unchecked.", "properties": {"barrier for holes": {"bar": "missed, with an error in a change of 0.63 eV, where 0.5 was allowed and predicting no change gives 1.03", "least_change_taken_as_resolved": "0.65 eV"}}, "failed": {"barrier for electrons": "an error in a change of 1.63 eV, against a bar of 0.50 and 1.60 for predicting no change"}}, "known_limit": "Against 12 measured cases on GaN and SiC, ten of this method's conduction edges were within about 0.8 eV, as often high as low. MgO's was about 3 eV too low, and that of an oxide of Al and Ti 1.5 eV too high. So a change in the barrier for electrons between insulators was no better than predicting none.", "caveats": ["By our own rule, a cell is partly crystallised if its cations' strongest Bragg peak is over half a perfect crystal's. Glassy ones have 0.15 to 0.4 of it, and some lie between.", "The hybrid's gaps of these glasses can miss those of real films by about 2 eV either way. Silica's is 9.9 eV against a measured 8.9 (Afanas'ev and Stesmans, 2000), and MgO's barriers on GaN are 2.3 eV for holes and 0.1 for electrons, against a measured 1.2 and 2.8 (Supardan and colleagues, 2019)."], "quench_ps": 13.8, "partly_crystallised": false, "strongest_bragg_peak_of_the_cations": 0.384, "barriers_ev": {"electrons": 1.024, "holes": 1.276}, "r2scan_gap_at_one_k_point_ev": 2.319, "largest_force_left_ev_angstrom": 0.109, "structure_from_learned_potential": {"lattice_angstrom": [[9.567, 5.524, 0.0], [-9.567, 5.524, 0.0], [0.0, 0.0, 44.941]], "sites_fractional": [["Ga", 0.0021, 0.501, 0.6247], ["Ga", 0.1684, 0.8394, 0.6237], ["Ga", 0.9921, 0.996, 0.622], ["Ga", 0.1654, 0.3332, 0.6233], ["Ga", 0.3366, 0.6728, 0.6231], ["Ga", 0.3342, 0.1686, 0.6234], ["Ga", 0.5043, 0.5013, 0.623], ["Ga", 0.6691, 0.8375, 0.6242], ["Ga", 0.5063, 0.0071, 0.6253], ["Ga", 0.6716, 0.3349, 0.6246], ["Ga", 0.8395, 0.6654, 0.6236], ["Ga", 0.8355, 0.1697, 0.6246], ["N", 0.168, 0.67, 0.6105], ["N", 0.3379, 0.0034, 0.6102], ["N", 0.1643, 0.1652, 0.6099], ["N", 0.3365, 0.5031, 0.6105], ["N", 0.5031, 0.8379, 0.6101], ["N", 0.5034, 0.3344, 0.6102], ["N", 0.6713, 0.67, 0.6107], ["N", 0.8304, 0.0029, 0.609], ["N", 0.6708, 0.1707, 0.6098], ["N", 0.8358, 0.4987, 0.6094], ["N", 0.0005, 0.8332, 0.6089], ["N", 0.0007, 0.3353, 0.6096], ["Ga", 0.1664, 0.6669, 0.5667], ["Ga", 0.3344, 0.0003, 0.5667], ["Ga", 0.1665, 0.1665, 0.5663], ["Ga", 0.3337, 0.5004, 0.5665], ["Ga", 0.5007, 0.8345, 0.5666], ["Ga", 0.5009, 0.3332, 0.5665], ["Ga", 0.6677, 0.6676, 0.5667], ["Ga", 0.8325, 0.0006, 0.566], ["Ga", 0.6673, 0.1672, 0.5666], ["Ga", 0.8336, 0.4994, 0.5663], ["Ga", 0.0, 0.8329, 0.5659], ["Ga", 0.9994, 0.3334, 0.5665], ["N", 0.0, 0.5, 0.5523], ["N", 0.1667, 0.8333, 0.5523], ["N", 0.0, 0.0, 0.5523], ["N", 0.1667, 0.3333, 0.5523], ["N", 0.3333, 0.6667, 0.5523], ["N", 0.3333, 0.1667, 0.5523], ["N", 0.5, 0.5, 0.5523], ["N", 0.6667, 0.8333, 0.5523], ["N", 0.5, 0.0, 0.5523], ["N", 0.6667, 0.3333, 0.5523], ["N", 0.8333, 0.6667, 0.5523], ["N", 0.8333, 0.1667, 0.5523], ["Ga", 0.0, 0.5, 0.5087], ["Ga", 0.1667, 0.8333, 0.5087], ["Ga", 0.0, 0.0, 0.5087], ["Ga", 0.1667, 0.3333, 0.5087], ["Ga", 0.3333, 0.6667, 0.5087], ["Ga", 0.3333, 0.1667, 0.5087], ["Ga", 0.5, 0.5, 0.5087], ["Ga", 0.6667, 0.8333, 0.5087], ["Ga", 0.5, 0.0, 0.5087], ["Ga", 0.6667, 0.3333, 0.5087], ["Ga", 0.8333, 0.6667, 0.5087], ["Ga", 0.8333, 0.1667, 0.5087], ["N", 0.1667, 0.6667, 0.4945], ["N", 0.3333, 1.0, 0.4945], ["N", 0.1667, 0.1667, 0.4945], ["N", 0.3333, 0.5, 0.4945], ["N", 0.5, 0.8333, 0.4945], ["N", 0.5, 0.3333, 0.4945], ["N", 0.6667, 0.6667, 0.4945], ["N", 0.8333, 1.0, 0.4945], ["N", 0.6667, 0.1667, 0.4945], ["N", 0.8333, 0.5, 0.4945], ["N", 0.0, 0.8333, 0.4945], ["N", 1.0, 0.3333, 0.4945], ["Ga", 0.1667, 0.6667, 0.451], ["Ga", 0.3333, 1.0, 0.451], ["Ga", 0.1667, 0.1667, 0.451], ["Ga", 0.3333, 0.5, 0.451], ["Ga", 0.5, 0.8333, 0.451], ["Ga", 0.5, 0.3333, 0.451], ["Ga", 0.6667, 0.6667, 0.451], ["Ga", 0.8333, 1.0, 0.451], ["Ga", 0.6667, 0.1667, 0.451], ["Ga", 0.8333, 0.5, 0.451], ["Ga", 0.0, 0.8333, 0.451], ["Ga", 1.0, 0.3333, 0.451], ["N", 0.0, 0.5, 0.4367], ["N", 0.1667, 0.8333, 0.4367], ["N", 0.0, 0.0, 0.4367], ["N", 0.1667, 0.3333, 0.4367], ["N", 0.3333, 0.6667, 0.4367], ["N", 0.3333, 0.1667, 0.4367], ["N", 0.5, 0.5, 0.4367], ["N", 0.6667, 0.8333, 0.4367], ["N", 0.5, 0.0, 0.4367], ["N", 0.6667, 0.3333, 0.4367], ["N", 0.8333, 0.6667, 0.4367], ["N", 0.8333, 0.1667, 0.4367], ["Ga", 0.0, 0.5, 0.3932], ["Ga", 0.1667, 0.8333, 0.3932], ["Ga", 0.0, 0.0, 0.3932], ["Ga", 0.1667, 0.3333, 0.3932], ["Ga", 0.3333, 0.6667, 0.3932], ["Ga", 0.3333, 0.1667, 0.3932], ["Ga", 0.5, 0.5, 0.3932], ["Ga", 0.6667, 0.8333, 0.3932], ["Ga", 0.5, 0.0, 0.3932], ["Ga", 0.6667, 0.3333, 0.3932], ["Ga", 0.8333, 0.6667, 0.3932], ["Ga", 0.8333, 0.1667, 0.3932], ["N", 0.1667, 0.6667, 0.3789], ["N", 0.3333, 1.0, 0.3789], ["N", 0.1667, 0.1667, 0.3789], ["N", 0.3333, 0.5, 0.3789], ["N", 0.5, 0.8333, 0.3789], ["N", 0.5, 0.3333, 0.3789], ["N", 0.6667, 0.6667, 0.3789], ["N", 0.8333, 1.0, 0.3789], ["N", 0.6667, 0.1667, 0.3789], ["N", 0.8333, 0.5, 0.3789], ["N", 0.0, 0.8333, 0.3789], ["N", 1.0, 0.3333, 0.3789], ["H", 0.3333, 1.0, 0.3562], ["H", 0.1667, 0.1667, 0.3562], ["H", 0.3333, 0.5, 0.3562], ["H", 0.5, 0.8333, 0.3562], ["H", 0.6667, 0.6667, 0.3562], ["H", 0.6667, 0.1667, 0.3562], ["H", 0.8333, 0.5, 0.3562], ["H", 0.0, 0.8333, 0.3562], ["H", 1.0, 0.3333, 0.3562], ["Ga", 0.9944, 0.4957, 0.9989], ["Ga", 0.1626, 0.8336, 0.9991], ["Ga", 0.9955, 0.9993, 0.9986], ["Ga", 0.1611, 0.332, 0.0001], ["Ga", 0.3277, 0.6712, 0.0017], ["Ga", 0.3281, 0.1641, 0.0006], ["Ga", 0.4987, 0.5026, 0.0013], ["Ga", 0.6612, 0.8322, 0.0014], ["Ga", 0.4939, 0.9987, 0.9991], ["Ga", 0.6662, 0.3318, 0.0016], ["Ga", 0.8296, 0.6654, 0.0018], ["Ga", 0.8287, 0.1655, 0.9988], ["N", 0.1578, 0.6653, 0.0142], ["N", 0.3286, 0.9982, 0.0142], ["N", 0.1617, 0.1655, 0.0138], ["N", 0.3292, 0.5011, 0.0138], ["N", 0.4961, 0.8342, 0.015], ["N", 0.4967, 0.333, 0.014], ["N", 0.6635, 0.6666, 0.0152], ["N", 0.8309, 0.0006, 0.0138], ["N", 0.6625, 0.1628, 0.0142], ["N", 0.8308, 0.499, 0.015], ["N", 0.9979, 0.8354, 0.014], ["N", 0.9947, 0.3309, 0.014], ["Ga", 0.1648, 0.6665, 0.0577], ["Ga", 0.3329, 0.9994, 0.0577], ["Ga", 0.1658, 0.1663, 0.0575], ["Ga", 0.3326, 0.5, 0.0577], ["Ga", 0.4998, 0.8339, 0.0581], ["Ga", 0.4997, 0.3332, 0.0578], ["Ga", 0.6665, 0.6668, 0.0584], ["Ga", 0.8338, 0.0007, 0.0574], ["Ga", 0.6663, 0.1655, 0.0576], ["Ga", 0.8336, 0.4999, 0.0581], ["Ga", 0.0006, 0.8344, 0.0576], ["Ga", 0.999, 0.3331, 0.0575], ["N", 0.0, 0.5, 0.072], ["N", 0.1667, 0.8333, 0.072], ["N", 0.0, 0.0, 0.072], ["N", 0.1667, 0.3333, 0.072], ["N", 0.3333, 0.6667, 0.072], ["N", 0.3333, 0.1667, 0.072], ["N", 0.5, 0.5, 0.072], ["N", 0.6667, 0.8333, 0.072], ["N", 0.5, 0.0, 0.072], ["N", 0.6667, 0.3333, 0.072], ["N", 0.8333, 0.6667, 0.072], ["N", 0.8333, 0.1667, 0.072], ["Ga", 0.0, 0.5, 0.1156], ["Ga", 0.1667, 0.8333, 0.1156], ["Ga", 0.0, 0.0, 0.1156], ["Ga", 0.1667, 0.3333, 0.1156], ["Ga", 0.3333, 0.6667, 0.1156], ["Ga", 0.3333, 0.1667, 0.1156], ["Ga", 0.5, 0.5, 0.1156], ["Ga", 0.6667, 0.8333, 0.1156], ["Ga", 0.5, 0.0, 0.1156], ["Ga", 0.6667, 0.3333, 0.1156], ["Ga", 0.8333, 0.6667, 0.1156], ["Ga", 0.8333, 0.1667, 0.1156], ["N", 0.1667, 0.6667, 0.1298], ["N", 0.3333, 1.0, 0.1298], ["N", 0.1667, 0.1667, 0.1298], ["N", 0.3333, 0.5, 0.1298], ["N", 0.5, 0.8333, 0.1298], ["N", 0.5, 0.3333, 0.1298], ["N", 0.6667, 0.6667, 0.1298], ["N", 0.8333, 1.0, 0.1298], ["N", 0.6667, 0.1667, 0.1298], ["N", 0.8333, 0.5, 0.1298], ["N", 0.0, 0.8333, 0.1298], ["N", 1.0, 0.3333, 0.1298], ["Ga", 0.1667, 0.6667, 0.1734], ["Ga", 0.3333, 1.0, 0.1734], ["Ga", 0.1667, 0.1667, 0.1734], ["Ga", 0.3333, 0.5, 0.1734], ["Ga", 0.5, 0.8333, 0.1734], ["Ga", 0.5, 0.3333, 0.1734], ["Ga", 0.6667, 0.6667, 0.1734], ["Ga", 0.8333, 1.0, 0.1734], ["Ga", 0.6667, 0.1667, 0.1734], ["Ga", 0.8333, 0.5, 0.1734], ["Ga", 0.0, 0.8333, 0.1734], ["Ga", 1.0, 0.3333, 0.1734], ["N", 0.0, 0.5, 0.1876], ["N", 0.1667, 0.8333, 0.1876], ["N", 0.0, 0.0, 0.1876], ["N", 0.1667, 0.3333, 0.1876], ["N", 0.3333, 0.6667, 0.1876], ["N", 0.3333, 0.1667, 0.1876], ["N", 0.5, 0.5, 0.1876], ["N", 0.6667, 0.8333, 0.1876], ["N", 0.5, 0.0, 0.1876], ["N", 0.6667, 0.3333, 0.1876], ["N", 0.8333, 0.6667, 0.1876], ["N", 0.8333, 0.1667, 0.1876], ["Ga", 0.0, 0.5, 0.2312], ["Ga", 0.1667, 0.8333, 0.2312], ["Ga", 0.0, 0.0, 0.2312], ["Ga", 0.1667, 0.3333, 0.2312], ["Ga", 0.3333, 0.6667, 0.2312], ["Ga", 0.3333, 0.1667, 0.2312], ["Ga", 0.5, 0.5, 0.2312], ["Ga", 0.6667, 0.8333, 0.2312], ["Ga", 0.5, 0.0, 0.2312], ["Ga", 0.6667, 0.3333, 0.2312], ["Ga", 0.8333, 0.6667, 0.2312], ["Ga", 0.8333, 0.1667, 0.2312], ["N", 0.1667, 0.6667, 0.2454], ["N", 0.3333, 1.0, 0.2454], ["N", 0.1667, 0.1667, 0.2454], ["N", 0.3333, 0.5, 0.2454], ["N", 0.5, 0.8333, 0.2454], ["N", 0.5, 0.3333, 0.2454], ["N", 0.6667, 0.6667, 0.2454], ["N", 0.8333, 1.0, 0.2454], ["N", 0.6667, 0.1667, 0.2454], ["N", 0.8333, 0.5, 0.2454], ["N", 0.0, 0.8333, 0.2454], ["N", 1.0, 0.3333, 0.2454], ["H", 0.3333, 1.0, 0.2681], ["H", 0.1667, 0.1667, 0.2681], ["H", 0.3333, 0.5, 0.2681], ["H", 0.5, 0.8333, 0.2681], ["H", 0.6667, 0.6667, 0.2681], ["H", 0.6667, 0.1667, 0.2681], ["H", 0.8333, 0.5, 0.2681], ["H", 0.0, 0.8333, 0.2681], ["H", 1.0, 0.3333, 0.2681], ["O", 0.4805, 0.9812, 0.9584], ["O", 0.1993, 0.5483, 0.7821], ["Lu", 0.8539, 0.0068, 0.8078], ["Ga", 0.8379, 0.9948, 0.6896], ["O", 0.4879, 0.8202, 0.9051], ["O", 0.5168, 0.2479, 0.7801], ["Lu", 0.0866, 0.3501, 0.8042], ["Lu", 0.0202, 0.5069, 0.7502], ["Lu", 0.5025, 0.3318, 0.9413], ["Lu", 0.0104, 0.3104, 0.6976], ["Lu", 0.1727, 0.0146, 0.9296], ["O", 0.2443, 0.2944, 0.7881], ["Lu", 0.6597, 0.7431, 0.7562], ["O", 0.0031, 0.5053, 0.666], ["O", 0.4101, 0.7436, 0.8329], ["O", 0.9916, 0.8373, 0.9053], ["O", 0.313, 0.5168, 0.8948], ["O", 0.0692, 0.7067, 0.7756], ["O", 0.4939, 0.5045, 0.8506], ["O", 0.6607, 0.8315, 0.9607], ["O", 0.718, 0.9149, 0.8463], ["Lu", 0.0022, 0.1791, 0.9299], ["O", 0.009, 0.0302, 0.8403], ["O", 0.3563, 0.205, 0.8409], ["Ga", 0.8444, 0.495, 0.6885], ["Lu", 0.3205, 0.4929, 0.7527], ["Lu", 0.9014, 0.6156, 0.8098], ["O", 0.826, 1.0, 0.9049], ["O", 0.3112, 0.6744, 0.9608], ["O", 0.1853, 0.8831, 0.8284], ["O", 0.1943, 0.0087, 0.7324], ["O", 0.9553, 0.9618, 0.662], ["O", 0.328, 0.1625, 0.9593], ["Lu", 0.6694, 0.4471, 0.7604], ["Lu", 0.6428, 0.9808, 0.9336], ["Lu", 0.9901, 0.8094, 0.7472], ["O", 0.5086, 0.4972, 0.6651], ["O", 0.1623, 0.8565, 0.6645], ["O", 0.1681, 0.1789, 0.9051], ["Lu", 0.6939, 0.6704, 0.6882], ["Lu", 0.8052, 0.3262, 0.9286], ["Ga", 0.6841, 0.1731, 0.6918], ["O", 0.4957, 0.3206, 0.8948], ["O", 0.6861, 0.6953, 0.893], ["O", 0.8668, 0.2017, 0.8175], ["O", 0.2924, 0.9664, 0.8957], ["O", 0.8832, 0.7046, 0.8505], ["O", 0.8333, 0.6338, 0.6642], ["Lu", 0.111, 0.4858, 0.8754], ["Lu", 0.3075, 0.3286, 0.8735], ["O", 0.5397, 0.0247, 0.6654], ["O", 0.6427, 0.1338, 0.9025], ["Lu", 0.4588, 0.3885, 0.8104], ["O", 0.3252, 0.1744, 0.6645], ["O", 0.5015, 0.6659, 0.7196], ["O", 0.1711, 0.3715, 0.846], ["O", 0.1637, 0.3483, 0.6637], ["Lu", 0.2388, 0.7372, 0.8065], ["Lu", 0.505, 0.6967, 0.8706], ["O", 0.8321, 0.6702, 0.9611], ["Lu", 0.1334, 0.1698, 0.7474], ["O", 0.7065, 0.3068, 0.8569], ["O", 0.1586, 0.8356, 0.9571], ["O", 0.5173, 0.5302, 0.7716], ["Lu", 0.863, 0.8752, 0.8709], ["Lu", 0.6906, 0.5042, 0.8699], ["Lu", 0.1772, 0.0591, 0.816], ["O", 0.3442, 0.6877, 0.665], ["O", 0.3403, 0.8488, 0.7182], ["O", 0.662, 0.3205, 0.9607], ["O", 0.8425, 0.1671, 0.6662], ["Lu", 0.3963, 0.0213, 0.7468], ["Lu", 0.1722, 0.7, 0.6903], ["Lu", 0.1442, 0.0217, 0.6852], ["O", 0.6721, 0.8359, 0.6661], ["O", 0.1578, 0.3385, 0.9587], ["O", 0.4129, 0.9119, 0.784], ["Lu", 0.6896, 0.263, 0.8111], ["O", 0.8435, 0.4249, 0.7797], ["O", 0.3236, 0.346, 0.7201], ["O", 0.0662, 0.5918, 0.839], ["O", 0.9487, 0.2992, 0.896], ["O", 0.9709, 0.4798, 0.958], ["O", 0.805, 0.6774, 0.7725], ["O", 0.018, 0.1181, 0.7074], ["O", 0.6808, 0.4625, 0.8163], ["Lu", 0.9808, 0.6496, 0.9351], ["O", 0.6744, 0.4943, 0.7144], ["O", 0.7065, 0.0249, 0.7119], ["O", 0.0506, 0.3101, 0.7528], ["O", 0.1855, 0.5231, 0.7156], ["O", 0.8206, 0.5045, 0.9061], ["Lu", 0.7737, 0.1343, 0.8669], ["O", 0.8238, 0.1633, 0.9568], ["Lu", 0.3368, 0.5051, 0.6856], ["Lu", 0.3274, 0.5179, 0.9415], ["Lu", 0.4826, 0.1346, 0.8725], ["O", 0.5421, 0.1748, 0.7171], ["O", 0.6591, 0.889, 0.7857], ["Lu", 0.0998, 0.7833, 0.8697], ["Lu", 0.324, 0.8258, 0.9289], ["O", 0.8463, 0.3521, 0.7128], ["O", 0.8207, 0.8295, 0.7204], ["O", 0.0145, 0.9977, 0.7785], ["O", 0.6796, 0.3308, 0.6666], ["O", 0.4934, 0.501, 0.9592], ["O", 0.1415, 0.6653, 0.902], ["Ga", 0.5359, 0.9041, 0.8128], ["Lu", 0.4925, 0.3125, 0.6933], ["O", 0.9858, 0.643, 0.7176], ["Lu", 0.511, 0.8582, 0.6946], ["Lu", 0.7992, 0.8037, 0.9347], ["O", 0.5759, 0.0604, 0.8359], ["O", 0.9907, 0.9989, 0.9564]]}, "structure_after_r2scan": {"lattice_angstrom": [[9.567, 5.524, 0.0], [-9.567, 5.524, 0.0], [0.0, 0.0, 44.941]], "sites_fractional": [["Ga", 0.0033, 0.4998, 0.6249], ["Ga", 0.1694, 0.8384, 0.6238], ["Ga", 0.9931, 0.9946, 0.6222], ["Ga", 0.1662, 0.332, 0.6234], ["Ga", 0.3382, 0.6724, 0.6232], ["Ga", 0.3356, 0.1676, 0.6234], ["Ga", 0.5061, 0.5001, 0.6231], ["Ga", 0.6703, 0.8364, 0.6243], ["Ga", 0.508, 0.0062, 0.6256], ["Ga", 0.6731, 0.3336, 0.6246], ["Ga", 0.8411, 0.6643, 0.6236], ["Ga", 0.8367, 0.1685, 0.6249], ["N", 0.1692, 0.6693, 0.6105], ["N", 0.3393, 0.0024, 0.6102], ["N", 0.1655, 0.164, 0.61], ["N", 0.3378, 0.5021, 0.6105], ["N", 0.5046, 0.8373, 0.6101], ["N", 0.5049, 0.3334, 0.6101], ["N", 0.6728, 0.6691, 0.6106], ["N", 0.8317, 0.0019, 0.6091], ["N", 0.6722, 0.1695, 0.6098], ["N", 0.8372, 0.4977, 0.6094], ["N", 0.0017, 0.8323, 0.6089], ["N", 0.0017, 0.3342, 0.6097], ["Ga", 0.1664, 0.6668, 0.5668], ["Ga", 0.3346, 0.0002, 0.5668], ["Ga", 0.1664, 0.1664, 0.5665], ["Ga", 0.3338, 0.5004, 0.5667], ["Ga", 0.501, 0.8346, 0.5668], ["Ga", 0.5011, 0.3332, 0.5665], ["Ga", 0.668, 0.6676, 0.5668], ["Ga", 0.8326, 0.0007, 0.5662], ["Ga", 0.6675, 0.167, 0.5668], ["Ga", 0.8337, 0.4993, 0.5665], ["Ga", 0.0001, 0.8328, 0.5661], ["Ga", 0.9995, 0.3333, 0.5666], ["N", 0.0, 0.5, 0.5523], ["N", 0.1667, 0.8333, 0.5523], ["N", 0.0, 0.0, 0.5523], ["N", 0.1667, 0.3333, 0.5523], ["N", 0.3333, 0.6667, 0.5523], ["N", 0.3333, 0.1667, 0.5523], ["N", 0.5, 0.5, 0.5523], ["N", 0.6667, 0.8333, 0.5523], ["N", 0.5, 0.0, 0.5523], ["N", 0.6667, 0.3333, 0.5523], ["N", 0.8333, 0.6667, 0.5523], ["N", 0.8333, 0.1667, 0.5523], ["Ga", 0.0, 0.5, 0.5087], ["Ga", 0.1667, 0.8333, 0.5087], ["Ga", 0.0, 0.0, 0.5087], ["Ga", 0.1667, 0.3333, 0.5087], ["Ga", 0.3333, 0.6667, 0.5087], ["Ga", 0.3333, 0.1667, 0.5087], ["Ga", 0.5, 0.5, 0.5087], ["Ga", 0.6667, 0.8333, 0.5087], ["Ga", 0.5, 0.0, 0.5087], ["Ga", 0.6667, 0.3333, 0.5087], ["Ga", 0.8333, 0.6667, 0.5087], ["Ga", 0.8333, 0.1667, 0.5087], ["N", 0.1667, 0.6667, 0.4945], ["N", 0.3333, 1.0, 0.4945], ["N", 0.1667, 0.1667, 0.4945], ["N", 0.3333, 0.5, 0.4945], ["N", 0.5, 0.8333, 0.4945], ["N", 0.5, 0.3333, 0.4945], ["N", 0.6667, 0.6667, 0.4945], ["N", 0.8333, 1.0, 0.4945], ["N", 0.6667, 0.1667, 0.4945], ["N", 0.8333, 0.5, 0.4945], ["N", 0.0, 0.8333, 0.4945], ["N", 1.0, 0.3333, 0.4945], ["Ga", 0.1667, 0.6667, 0.451], ["Ga", 0.3333, 1.0, 0.451], ["Ga", 0.1667, 0.1667, 0.451], ["Ga", 0.3333, 0.5, 0.451], ["Ga", 0.5, 0.8333, 0.451], ["Ga", 0.5, 0.3333, 0.451], ["Ga", 0.6667, 0.6667, 0.451], ["Ga", 0.8333, 1.0, 0.451], ["Ga", 0.6667, 0.1667, 0.451], ["Ga", 0.8333, 0.5, 0.451], ["Ga", 0.0, 0.8333, 0.451], ["Ga", 1.0, 0.3333, 0.451], ["N", 0.0, 0.5, 0.4367], ["N", 0.1667, 0.8333, 0.4367], ["N", 0.0, 0.0, 0.4367], ["N", 0.1667, 0.3333, 0.4367], ["N", 0.3333, 0.6667, 0.4367], ["N", 0.3333, 0.1667, 0.4367], ["N", 0.5, 0.5, 0.4367], ["N", 0.6667, 0.8333, 0.4367], ["N", 0.5, 0.0, 0.4367], ["N", 0.6667, 0.3333, 0.4367], ["N", 0.8333, 0.6667, 0.4367], ["N", 0.8333, 0.1667, 0.4367], ["Ga", 0.0, 0.5, 0.3932], ["Ga", 0.1667, 0.8333, 0.3932], ["Ga", 0.0, 0.0, 0.3932], ["Ga", 0.1667, 0.3333, 0.3932], ["Ga", 0.3333, 0.6667, 0.3932], ["Ga", 0.3333, 0.1667, 0.3932], ["Ga", 0.5, 0.5, 0.3932], ["Ga", 0.6667, 0.8333, 0.3932], ["Ga", 0.5, 0.0, 0.3932], ["Ga", 0.6667, 0.3333, 0.3932], ["Ga", 0.8333, 0.6667, 0.3932], ["Ga", 0.8333, 0.1667, 0.3932], ["N", 0.1667, 0.6667, 0.3789], ["N", 0.3333, 1.0, 0.3789], ["N", 0.1667, 0.1667, 0.3789], ["N", 0.3333, 0.5, 0.3789], ["N", 0.5, 0.8333, 0.3789], ["N", 0.5, 0.3333, 0.3789], ["N", 0.6667, 0.6667, 0.3789], ["N", 0.8333, 1.0, 0.3789], ["N", 0.6667, 0.1667, 0.3789], ["N", 0.8333, 0.5, 0.3789], ["N", 0.0, 0.8333, 0.3789], ["N", 1.0, 0.3333, 0.3789], ["H", 0.3333, 1.0, 0.3562], ["H", 0.1667, 0.1667, 0.3562], ["H", 0.3333, 0.5, 0.3562], ["H", 0.5, 0.8333, 0.3562], ["H", 0.6667, 0.6667, 0.3562], ["H", 0.6667, 0.1667, 0.3562], ["H", 0.8333, 0.5, 0.3562], ["H", 0.0, 0.8333, 0.3562], ["H", 1.0, 0.3333, 0.3562], ["Ga", 0.9954, 0.4953, 0.9991], ["Ga", 0.1641, 0.8335, 0.9992], ["Ga", 0.9967, 0.9988, 0.9986], ["Ga", 0.1625, 0.332, 0.0002], ["Ga", 0.3287, 0.6705, 0.0017], ["Ga", 0.3297, 0.1635, 0.0007], ["Ga", 0.4996, 0.5021, 0.0013], ["Ga", 0.6631, 0.8321, 0.0016], ["Ga", 0.4958, 0.9981, 0.9992], ["Ga", 0.6669, 0.3309, 0.0016], ["Ga", 0.8312, 0.6649, 0.0019], ["Ga", 0.8304, 0.1653, 0.999], ["N", 0.159, 0.6651, 0.0143], ["N", 0.3304, 0.9978, 0.0143], ["N", 0.1632, 0.1653, 0.0138], ["N", 0.3305, 0.5008, 0.014], ["N", 0.4974, 0.8335, 0.0151], ["N", 0.4979, 0.3327, 0.0141], ["N", 0.6648, 0.666, 0.0153], ["N", 0.8327, 0.0006, 0.014], ["N", 0.664, 0.1625, 0.0143], ["N", 0.8316, 0.4982, 0.015], ["N", 0.9993, 0.8352, 0.0141], ["N", 0.9962, 0.3309, 0.0142], ["Ga", 0.1648, 0.6665, 0.0576], ["Ga", 0.3331, 0.9993, 0.0576], ["Ga", 0.1657, 0.1662, 0.0574], ["Ga", 0.3327, 0.5, 0.0576], ["Ga", 0.4998, 0.8339, 0.058], ["Ga", 0.4998, 0.3332, 0.0577], ["Ga", 0.6666, 0.6667, 0.0583], ["Ga", 0.834, 0.0008, 0.0574], ["Ga", 0.6664, 0.1654, 0.0575], ["Ga", 0.8337, 0.4999, 0.058], ["Ga", 0.0007, 0.8344, 0.0575], ["Ga", 0.9991, 0.333, 0.0574], ["N", 0.0, 0.5, 0.072], ["N", 0.1667, 0.8333, 0.072], ["N", 0.0, 0.0, 0.072], ["N", 0.1667, 0.3333, 0.072], ["N", 0.3333, 0.6667, 0.072], ["N", 0.3333, 0.1667, 0.072], ["N", 0.5, 0.5, 0.072], ["N", 0.6667, 0.8333, 0.072], ["N", 0.5, 0.0, 0.072], ["N", 0.6667, 0.3333, 0.072], ["N", 0.8333, 0.6667, 0.072], ["N", 0.8333, 0.1667, 0.072], ["Ga", 0.0, 0.5, 0.1156], ["Ga", 0.1667, 0.8333, 0.1156], ["Ga", 0.0, 0.0, 0.1156], ["Ga", 0.1667, 0.3333, 0.1156], ["Ga", 0.3333, 0.6667, 0.1156], ["Ga", 0.3333, 0.1667, 0.1156], ["Ga", 0.5, 0.5, 0.1156], ["Ga", 0.6667, 0.8333, 0.1156], ["Ga", 0.5, 0.0, 0.1156], ["Ga", 0.6667, 0.3333, 0.1156], ["Ga", 0.8333, 0.6667, 0.1156], ["Ga", 0.8333, 0.1667, 0.1156], ["N", 0.1667, 0.6667, 0.1298], ["N", 0.3333, 1.0, 0.1298], ["N", 0.1667, 0.1667, 0.1298], ["N", 0.3333, 0.5, 0.1298], ["N", 0.5, 0.8333, 0.1298], ["N", 0.5, 0.3333, 0.1298], ["N", 0.6667, 0.6667, 0.1298], ["N", 0.8333, 1.0, 0.1298], ["N", 0.6667, 0.1667, 0.1298], ["N", 0.8333, 0.5, 0.1298], ["N", 0.0, 0.8333, 0.1298], ["N", 1.0, 0.3333, 0.1298], ["Ga", 0.1667, 0.6667, 0.1734], ["Ga", 0.3333, 1.0, 0.1734], ["Ga", 0.1667, 0.1667, 0.1734], ["Ga", 0.3333, 0.5, 0.1734], ["Ga", 0.5, 0.8333, 0.1734], ["Ga", 0.5, 0.3333, 0.1734], ["Ga", 0.6667, 0.6667, 0.1734], ["Ga", 0.8333, 1.0, 0.1734], ["Ga", 0.6667, 0.1667, 0.1734], ["Ga", 0.8333, 0.5, 0.1734], ["Ga", 0.0, 0.8333, 0.1734], ["Ga", 1.0, 0.3333, 0.1734], ["N", 0.0, 0.5, 0.1876], ["N", 0.1667, 0.8333, 0.1876], ["N", 0.0, 0.0, 0.1876], ["N", 0.1667, 0.3333, 0.1876], ["N", 0.3333, 0.6667, 0.1876], ["N", 0.3333, 0.1667, 0.1876], ["N", 0.5, 0.5, 0.1876], ["N", 0.6667, 0.8333, 0.1876], ["N", 0.5, 0.0, 0.1876], ["N", 0.6667, 0.3333, 0.1876], ["N", 0.8333, 0.6667, 0.1876], ["N", 0.8333, 0.1667, 0.1876], ["Ga", 0.0, 0.5, 0.2312], ["Ga", 0.1667, 0.8333, 0.2312], ["Ga", 0.0, 0.0, 0.2312], ["Ga", 0.1667, 0.3333, 0.2312], ["Ga", 0.3333, 0.6667, 0.2312], ["Ga", 0.3333, 0.1667, 0.2312], ["Ga", 0.5, 0.5, 0.2312], ["Ga", 0.6667, 0.8333, 0.2312], ["Ga", 0.5, 0.0, 0.2312], ["Ga", 0.6667, 0.3333, 0.2312], ["Ga", 0.8333, 0.6667, 0.2312], ["Ga", 0.8333, 0.1667, 0.2312], ["N", 0.1667, 0.6667, 0.2454], ["N", 0.3333, 1.0, 0.2454], ["N", 0.1667, 0.1667, 0.2454], ["N", 0.3333, 0.5, 0.2454], ["N", 0.5, 0.8333, 0.2454], ["N", 0.5, 0.3333, 0.2454], ["N", 0.6667, 0.6667, 0.2454], ["N", 0.8333, 1.0, 0.2454], ["N", 0.6667, 0.1667, 0.2454], ["N", 0.8333, 0.5, 0.2454], ["N", 0.0, 0.8333, 0.2454], ["N", 1.0, 0.3333, 0.2454], ["H", 0.3333, 1.0, 0.2681], ["H", 0.1667, 0.1667, 0.2681], ["H", 0.3333, 0.5, 0.2681], ["H", 0.5, 0.8333, 0.2681], ["H", 0.6667, 0.6667, 0.2681], ["H", 0.6667, 0.1667, 0.2681], ["H", 0.8333, 0.5, 0.2681], ["H", 0.0, 0.8333, 0.2681], ["H", 1.0, 0.3333, 0.2681], ["O", 0.4849, 0.9793, 0.9586], ["O", 0.2077, 0.5504, 0.7819], ["Lu", 0.8596, 0.0083, 0.8074], ["Ga", 0.8415, 0.9935, 0.6898], ["O", 0.4906, 0.8137, 0.9064], ["O", 0.5245, 0.2451, 0.7802], ["Lu", 0.0923, 0.3513, 0.8038], ["Lu", 0.0274, 0.5085, 0.7503], ["Lu", 0.503, 0.3308, 0.9407], ["Lu", 0.014, 0.3093, 0.698], ["Lu", 0.1757, 0.0149, 0.9293], ["O", 0.2485, 0.2916, 0.7884], ["Lu", 0.6643, 0.7394, 0.7564], ["O", 0.0073, 0.5048, 0.6661], ["O", 0.414, 0.7449, 0.8338], ["O", 0.9949, 0.8375, 0.9053], ["O", 0.3155, 0.5152, 0.8942], ["O", 0.0758, 0.7085, 0.7757], ["O", 0.4974, 0.5031, 0.8504], ["O", 0.6663, 0.8326, 0.9611], ["O", 0.7213, 0.9166, 0.846], ["Lu", 0.0056, 0.1799, 0.9297], ["O", 0.0128, 0.0261, 0.8401], ["O", 0.3598, 0.2033, 0.8409], ["Ga", 0.8482, 0.4937, 0.6883], ["Lu", 0.3276, 0.4924, 0.7523], ["Lu", 0.907, 0.6156, 0.8099], ["O", 0.8302, 0.9996, 0.9049], ["O", 0.3117, 0.6724, 0.961], ["O", 0.1927, 0.8847, 0.8287], ["O", 0.1993, 0.0079, 0.7324], ["O", 0.9592, 0.9611, 0.6623], ["O", 0.3308, 0.1614, 0.9597], ["Lu", 0.6772, 0.4438, 0.76], ["Lu", 0.6475, 0.9805, 0.9333], ["Lu", 0.9948, 0.8087, 0.7471], ["O", 0.513, 0.4962, 0.665], ["O", 0.1652, 0.8553, 0.6647], ["O", 0.1767, 0.1847, 0.9063], ["Lu", 0.6988, 0.6703, 0.6882], ["Lu", 0.8055, 0.3255, 0.9285], ["Ga", 0.6882, 0.1721, 0.6916], ["O", 0.4992, 0.3198, 0.8943], ["O", 0.6883, 0.6931, 0.8929], ["O", 0.8726, 0.2025, 0.8176], ["O", 0.2976, 0.9677, 0.8962], ["O", 0.8882, 0.7027, 0.8508], ["O", 0.8378, 0.6335, 0.6641], ["Lu", 0.1144, 0.485, 0.875], ["Lu", 0.3098, 0.3272, 0.8731], ["O", 0.5422, 0.0227, 0.6657], ["O", 0.6451, 0.1331, 0.9026], ["Lu", 0.4653, 0.3864, 0.8102], ["O", 0.3299, 0.1739, 0.6644], ["O", 0.5057, 0.6638, 0.7196], ["O", 0.1695, 0.3655, 0.8461], ["O", 0.1661, 0.3462, 0.6638], ["Lu", 0.2457, 0.739, 0.8063], ["Lu", 0.5077, 0.6934, 0.8709], ["O", 0.8356, 0.6704, 0.9614], ["Lu", 0.1386, 0.1688, 0.7475], ["O", 0.7136, 0.3077, 0.857], ["O", 0.162, 0.8362, 0.9574], ["O", 0.5233, 0.5265, 0.7714], ["Lu", 0.8652, 0.8728, 0.8704], ["Lu", 0.6943, 0.502, 0.8695], ["Lu", 0.1813, 0.0578, 0.8155], ["O", 0.3482, 0.6874, 0.665], ["O", 0.3456, 0.8486, 0.7186], ["O", 0.661, 0.3186, 0.9608], ["O", 0.8452, 0.1665, 0.6664], ["Lu", 0.4025, 0.0231, 0.7472], ["Lu", 0.177, 0.6997, 0.6905], ["Lu", 0.1495, 0.0218, 0.6853], ["O", 0.675, 0.8348, 0.6661], ["O", 0.16, 0.3393, 0.959], ["O", 0.4224, 0.9153, 0.7847], ["Lu", 0.6965, 0.262, 0.8113], ["O", 0.8527, 0.425, 0.7801], ["O", 0.3281, 0.3428, 0.7199], ["O", 0.0738, 0.5947, 0.8389], ["O", 0.9526, 0.3011, 0.8966], ["O", 0.9712, 0.4796, 0.9584], ["O", 0.8105, 0.6757, 0.7726], ["O", 0.0202, 0.1165, 0.7077], ["O", 0.6872, 0.4618, 0.8163], ["Lu", 0.9841, 0.6493, 0.9348], ["O", 0.6805, 0.4939, 0.7141], ["O", 0.71, 0.0237, 0.7122], ["O", 0.0578, 0.311, 0.7526], ["O", 0.1903, 0.5222, 0.7153], ["O", 0.8199, 0.5038, 0.9069], ["Lu", 0.7795, 0.1363, 0.8671], ["O", 0.8271, 0.164, 0.9571], ["Lu", 0.3406, 0.5037, 0.6852], ["Lu", 0.3285, 0.5179, 0.9408], ["Lu", 0.4842, 0.1338, 0.8722], ["O", 0.5474, 0.1755, 0.7172], ["O", 0.6628, 0.8827, 0.7865], ["Lu", 0.1052, 0.7844, 0.8697], ["Lu", 0.3275, 0.8256, 0.9287], ["O", 0.8497, 0.3515, 0.7131], ["O", 0.8248, 0.8284, 0.7205], ["O", 0.0187, 0.995, 0.7783], ["O", 0.6827, 0.3297, 0.6666], ["O", 0.4923, 0.4987, 0.9594], ["O", 0.1458, 0.6648, 0.9021], ["Ga", 0.5434, 0.9039, 0.8139], ["Lu", 0.496, 0.3119, 0.6934], ["O", 0.9908, 0.642, 0.7177], ["Lu", 0.5153, 0.8564, 0.695], ["Lu", 0.8008, 0.8012, 0.9344], ["O", 0.581, 0.0605, 0.8365], ["O", 0.994, 0.9995, 0.9564]]}, "definitions": "The barrier for holes is the channel's valence edge less the insulator's, and that for electrons is the insulator's conduction edge less the channel's. By our own rule, the glass's valence edge passes over one filled level for every 20 anions, which in oxides usually puts it 0.2 to 0.7 eV under the highest, and with nitrogen can put it further. Its conduction edge passes over up to as many empty levels that are spread over fewer than ten atoms.", "run_times": ["r²SCAN and HSE06 on the channel's crystal (4 atoms): 11 s on 16 vCPUs (Intel Xeon).", "melt, quench and vibrations of the glass with PET-MAD, 6 runs (100 atoms): 2,247 to 3,230 s each on 4 vCPUs (AMD EPYC).", "r²SCAN relaxation of the glass in the DFT code, 6 runs (100 atoms): 243 to 832 s each on 16 vCPUs (AMD EPYC, Intel Xeon).", "levels of the glass in the DFT code, once with HSE06 and twice with dielectric-dependent PBE0, 6 runs (100 atoms): 797 to 1,416 s each on 16 vCPUs (Intel Xeon).", "melt and quench of the insulator on the channel with PET-MAD, 10 runs (282 atoms): 1,160 to 3,391 s each on 16 vCPUs (AMD EPYC).", "r²SCAN relaxation of the stack in the DFT code, 10 runs (372 atoms): 436 to 831 s each on 16 vCPUs (Intel Xeon)."]}